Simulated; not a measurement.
{"material": "amorphous Mg₀.₅P₀.₅O₁.₀₇N₀.₄₆ on GaN", "family": "amorphous insulators on GaN and silicon carbide", "design": {"channel": "GaN", "host": "P", "guest": "Mg", "share": 0.5, "nitrogen": 0.3}, "what": "one periodic stack of amorphous Mg₀.₅P₀.₅O₁.₀₇N₀.₄₆ and GaN(0001), with two interfaces", "formula": "Ga120Mg26H18N146O61P26", "method": "Quenched from the melt with the learned potential PET-MAD, and partly relaxed in r²SCAN with the channel's inner planes held. The barriers use this stack's line-up, HSE06 edges for the channel, and dielectric-dependent PBE0 edges for the vibrating glass. The channel is two mirrored halves, whose backs are capped with hydrogen and face each other across a gap.", "check_against_measurements": {"summary": "Barriers for holes were compared with 18 photoemission values from three groups, mostly of simple oxides on GaN. A change of insulator within one group's values was 0.63 eV off, against 1.03 eV for predicting no change, but among the metal oxides alone it was hardly better than predicting no change. Barriers for electrons failed the same check (1.6 eV off, no better than no change), and oxynitrides, the interface's own dipole and the other properties are unchecked.", "properties": {"barrier for holes": {"bar": "missed, with an error in a change of 0.63 eV, where 0.5 was allowed and predicting no change gives 1.03", "least_change_taken_as_resolved": "0.65 eV"}}, "failed": {"barrier for electrons": "an error in a change of 1.63 eV, against a bar of 0.50 and 1.60 for predicting no change"}}, "known_limit": "Against 12 measured cases on GaN and SiC, ten of this method's conduction edges were within about 0.8 eV, as often high as low. MgO's was about 3 eV too low, and that of an oxide of Al and Ti 1.5 eV too high. So a change in the barrier for electrons between insulators was no better than predicting none.", "caveats": ["By our own rule, a cell is partly crystallised if its cations' strongest Bragg peak is over half a perfect crystal's. Glassy ones have 0.15 to 0.4 of it, and some lie between.", "The hybrid's gaps of these glasses can miss those of real films by about 2 eV either way. Silica's is 9.9 eV against a measured 8.9 (Afanas'ev and Stesmans, 2000), and MgO's barriers on GaN are 2.3 eV for holes and 0.1 for electrons, against a measured 1.2 and 2.8 (Supardan and colleagues, 2019)."], "why_null": "On GaN, this method put the conduction edge about 3 eV too low for MgO, and 1.5 eV too high for an oxide of Al and Ti, so it gives no barrier for electrons for insulators like those.", "against_photoemission": "This very pair wasn't compared. In the check's MgO on GaN, the insulator's conduction edge over the channel's valence edge is 2.91 eV below one group's measured value, and the barrier for holes is 1.12 eV above one group's measured value. Nitrogen moves the valence edge, and this design may miss by another amount.", "quench_ps": 13.8, "partly_crystallised": false, "strongest_bragg_peak_of_the_cations": 0.255, "barriers_ev": {"electrons": null, "holes": -0.024}, "r2scan_gap_at_one_k_point_ev": 0.079, "largest_force_left_ev_angstrom": 0.046, "structure_from_learned_potential": {"lattice_angstrom": [[9.567, 5.524, 0.0], [-9.567, 5.524, 0.0], [0.0, 0.0, 48.533]], "sites_fractional": [["Ga", 0.0092, 0.5113, 0.5773], ["Ga", 0.1753, 0.8426, 0.5755], ["Ga", 0.0002, 0.9978, 0.5777], ["Ga", 0.1708, 0.3388, 0.5752], ["Ga", 0.3401, 0.6672, 0.5743], ["Ga", 0.338, 0.1713, 0.5809], ["Ga", 0.5015, 0.4963, 0.5779], ["Ga", 0.6746, 0.8417, 0.5754], ["Ga", 0.4977, 0.9946, 0.5795], ["Ga", 0.6715, 0.3258, 0.5823], ["Ga", 0.8369, 0.6674, 0.5717], ["Ga", 0.8378, 0.1678, 0.5788], ["N", 0.1744, 0.6722, 0.5641], ["N", 0.3405, 0.0088, 0.5646], ["N", 0.168, 0.1682, 0.5657], ["N", 0.3391, 0.4999, 0.563], ["N", 0.505, 0.8344, 0.564], ["N", 0.5096, 0.3347, 0.5668], ["N", 0.6684, 0.6678, 0.5663], ["N", 0.8391, 0.004, 0.563], ["N", 0.6672, 0.161, 0.566], ["N", 0.8349, 0.4983, 0.5663], ["N", 0.0029, 0.8336, 0.5638], ["N", 0.0031, 0.3409, 0.5657], ["Ga", 0.1673, 0.6671, 0.5237], ["Ga", 0.3357, 0.0026, 0.5245], ["Ga", 0.1676, 0.1664, 0.5248], ["Ga", 0.3341, 0.4996, 0.5232], ["Ga", 0.5008, 0.835, 0.5238], ["Ga", 0.5013, 0.3322, 0.5256], ["Ga", 0.6651, 0.6665, 0.5238], ["Ga", 0.8347, 0.0016, 0.5236], ["Ga", 0.6663, 0.1655, 0.5255], ["Ga", 0.8324, 0.497, 0.5243], ["Ga", 0.0016, 0.8351, 0.5232], ["Ga", 0.9996, 0.3334, 0.5245], ["N", 0.0, 0.5, 0.5114], ["N", 0.1667, 0.8333, 0.5114], ["N", 0.0, 0.0, 0.5114], ["N", 0.1667, 0.3333, 0.5114], ["N", 0.3333, 0.6667, 0.5114], ["N", 0.3333, 0.1667, 0.5114], ["N", 0.5, 0.5, 0.5114], ["N", 0.6667, 0.8333, 0.5114], ["N", 0.5, 0.0, 0.5114], ["N", 0.6667, 0.3333, 0.5114], ["N", 0.8333, 0.6667, 0.5114], ["N", 0.8333, 0.1667, 0.5114], ["Ga", 0.0, 0.5, 0.4711], ["Ga", 0.1667, 0.8333, 0.4711], ["Ga", 0.0, 0.0, 0.4711], ["Ga", 0.1667, 0.3333, 0.4711], ["Ga", 0.3333, 0.6667, 0.4711], ["Ga", 0.3333, 0.1667, 0.4711], ["Ga", 0.5, 0.5, 0.4711], ["Ga", 0.6667, 0.8333, 0.4711], ["Ga", 0.5, 0.0, 0.4711], ["Ga", 0.6667, 0.3333, 0.4711], ["Ga", 0.8333, 0.6667, 0.4711], ["Ga", 0.8333, 0.1667, 0.4711], ["N", 0.1667, 0.6667, 0.4579], ["N", 0.3333, 1.0, 0.4579], ["N", 0.1667, 0.1667, 0.4579], ["N", 0.3333, 0.5, 0.4579], ["N", 0.5, 0.8333, 0.4579], ["N", 0.5, 0.3333, 0.4579], ["N", 0.6667, 0.6667, 0.4579], ["N", 0.8333, 1.0, 0.4579], ["N", 0.6667, 0.1667, 0.4579], ["N", 0.8333, 0.5, 0.4579], ["N", 0.0, 0.8333, 0.4579], ["N", 1.0, 0.3333, 0.4579], ["Ga", 0.1667, 0.6667, 0.4176], ["Ga", 0.3333, 1.0, 0.4176], ["Ga", 0.1667, 0.1667, 0.4176], ["Ga", 0.3333, 0.5, 0.4176], ["Ga", 0.5, 0.8333, 0.4176], ["Ga", 0.5, 0.3333, 0.4176], ["Ga", 0.6667, 0.6667, 0.4176], ["Ga", 0.8333, 1.0, 0.4176], ["Ga", 0.6667, 0.1667, 0.4176], ["Ga", 0.8333, 0.5, 0.4176], ["Ga", 0.0, 0.8333, 0.4176], ["Ga", 1.0, 0.3333, 0.4176], ["N", 0.0, 0.5, 0.4044], ["N", 0.1667, 0.8333, 0.4044], ["N", 0.0, 0.0, 0.4044], ["N", 0.1667, 0.3333, 0.4044], ["N", 0.3333, 0.6667, 0.4044], ["N", 0.3333, 0.1667, 0.4044], ["N", 0.5, 0.5, 0.4044], ["N", 0.6667, 0.8333, 0.4044], ["N", 0.5, 0.0, 0.4044], ["N", 0.6667, 0.3333, 0.4044], ["N", 0.8333, 0.6667, 0.4044], ["N", 0.8333, 0.1667, 0.4044], ["Ga", 0.0, 0.5, 0.3641], ["Ga", 0.1667, 0.8333, 0.3641], ["Ga", 0.0, 0.0, 0.3641], ["Ga", 0.1667, 0.3333, 0.3641], ["Ga", 0.3333, 0.6667, 0.3641], ["Ga", 0.3333, 0.1667, 0.3641], ["Ga", 0.5, 0.5, 0.3641], ["Ga", 0.6667, 0.8333, 0.3641], ["Ga", 0.5, 0.0, 0.3641], ["Ga", 0.6667, 0.3333, 0.3641], ["Ga", 0.8333, 0.6667, 0.3641], ["Ga", 0.8333, 0.1667, 0.3641], ["N", 0.1667, 0.6667, 0.3509], ["N", 0.3333, 1.0, 0.3509], ["N", 0.1667, 0.1667, 0.3509], ["N", 0.3333, 0.5, 0.3509], ["N", 0.5, 0.8333, 0.3509], ["N", 0.5, 0.3333, 0.3509], ["N", 0.6667, 0.6667, 0.3509], ["N", 0.8333, 1.0, 0.3509], ["N", 0.6667, 0.1667, 0.3509], ["N", 0.8333, 0.5, 0.3509], ["N", 0.0, 0.8333, 0.3509], ["N", 1.0, 0.3333, 0.3509], ["H", 0.3333, 1.0, 0.3299], ["H", 0.1667, 0.1667, 0.3299], ["H", 0.3333, 0.5, 0.3299], ["H", 0.5, 0.8333, 0.3299], ["H", 0.6667, 0.6667, 0.3299], ["H", 0.6667, 0.1667, 0.3299], ["H", 0.8333, 0.5, 0.3299], ["H", 0.0, 0.8333, 0.3299], ["H", 1.0, 0.3333, 0.3299], ["Ga", 0.999, 0.5072, 0.0006], ["Ga", 0.166, 0.8338, 0.9987], ["Ga", 0.9959, 0.0044, 0.9973], ["Ga", 0.1626, 0.3314, 0.0058], ["Ga", 0.3256, 0.6678, 0.0014], ["Ga", 0.3326, 0.1713, 0.9992], ["Ga", 0.5031, 0.5047, 0.0024], ["Ga", 0.6606, 0.8316, 0.9998], ["Ga", 0.4957, 0.007, 0.0], ["Ga", 0.6668, 0.3374, 0.9991], ["Ga", 0.8316, 0.6722, 0.0011], ["Ga", 0.8234, 0.1642, 0.9996], ["N", 0.1632, 0.6684, 0.0153], ["N", 0.3294, 0.0033, 0.0131], ["N", 0.1646, 0.167, 0.0137], ["N", 0.3313, 0.501, 0.013], ["N", 0.4952, 0.8366, 0.012], ["N", 0.4999, 0.3367, 0.0135], ["N", 0.6648, 0.6713, 0.015], ["N", 0.8251, 0.9996, 0.0128], ["N", 0.6636, 0.1696, 0.0141], ["N", 0.8316, 0.5041, 0.0131], ["N", 0.0007, 0.8395, 0.012], ["N", 0.9941, 0.3331, 0.0115], ["Ga", 0.1662, 0.6677, 0.0543], ["Ga", 0.3326, 1.0, 0.0531], ["Ga", 0.1665, 0.1645, 0.0539], ["Ga", 0.3344, 0.5012, 0.0543], ["Ga", 0.5003, 0.8348, 0.0531], ["Ga", 0.5002, 0.3328, 0.0534], ["Ga", 0.6672, 0.668, 0.0544], ["Ga", 0.8325, 0.9997, 0.053], ["Ga", 0.666, 0.167, 0.0536], ["Ga", 0.8324, 0.5003, 0.0533], ["Ga", 0.001, 0.8347, 0.0526], ["Ga", 0.9975, 0.3331, 0.0537], ["N", 0.0, 0.5, 0.0667], ["N", 0.1667, 0.8333, 0.0667], ["N", 0.0, 0.0, 0.0667], ["N", 0.1667, 0.3333, 0.0667], ["N", 0.3333, 0.6667, 0.0667], ["N", 0.3333, 0.1667, 0.0667], ["N", 0.5, 0.5, 0.0667], ["N", 0.6667, 0.8333, 0.0667], ["N", 0.5, 0.0, 0.0667], ["N", 0.6667, 0.3333, 0.0667], ["N", 0.8333, 0.6667, 0.0667], ["N", 0.8333, 0.1667, 0.0667], ["Ga", 0.0, 0.5, 0.107], ["Ga", 0.1667, 0.8333, 0.107], ["Ga", 0.0, 0.0, 0.107], ["Ga", 0.1667, 0.3333, 0.107], ["Ga", 0.3333, 0.6667, 0.107], ["Ga", 0.3333, 0.1667, 0.107], ["Ga", 0.5, 0.5, 0.107], ["Ga", 0.6667, 0.8333, 0.107], ["Ga", 0.5, 0.0, 0.107], ["Ga", 0.6667, 0.3333, 0.107], ["Ga", 0.8333, 0.6667, 0.107], ["Ga", 0.8333, 0.1667, 0.107], ["N", 0.1667, 0.6667, 0.1202], ["N", 0.3333, 1.0, 0.1202], ["N", 0.1667, 0.1667, 0.1202], ["N", 0.3333, 0.5, 0.1202], ["N", 0.5, 0.8333, 0.1202], ["N", 0.5, 0.3333, 0.1202], ["N", 0.6667, 0.6667, 0.1202], ["N", 0.8333, 1.0, 0.1202], ["N", 0.6667, 0.1667, 0.1202], ["N", 0.8333, 0.5, 0.1202], ["N", 0.0, 0.8333, 0.1202], ["N", 1.0, 0.3333, 0.1202], ["Ga", 0.1667, 0.6667, 0.1605], ["Ga", 0.3333, 1.0, 0.1605], ["Ga", 0.1667, 0.1667, 0.1605], ["Ga", 0.3333, 0.5, 0.1605], ["Ga", 0.5, 0.8333, 0.1605], ["Ga", 0.5, 0.3333, 0.1605], ["Ga", 0.6667, 0.6667, 0.1605], ["Ga", 0.8333, 1.0, 0.1605], ["Ga", 0.6667, 0.1667, 0.1605], ["Ga", 0.8333, 0.5, 0.1605], ["Ga", 0.0, 0.8333, 0.1605], ["Ga", 1.0, 0.3333, 0.1605], ["N", 0.0, 0.5, 0.1737], ["N", 0.1667, 0.8333, 0.1737], ["N", 0.0, 0.0, 0.1737], ["N", 0.1667, 0.3333, 0.1737], ["N", 0.3333, 0.6667, 0.1737], ["N", 0.3333, 0.1667, 0.1737], ["N", 0.5, 0.5, 0.1737], ["N", 0.6667, 0.8333, 0.1737], ["N", 0.5, 0.0, 0.1737], ["N", 0.6667, 0.3333, 0.1737], ["N", 0.8333, 0.6667, 0.1737], ["N", 0.8333, 0.1667, 0.1737], ["Ga", 0.0, 0.5, 0.2141], ["Ga", 0.1667, 0.8333, 0.2141], ["Ga", 0.0, 0.0, 0.2141], ["Ga", 0.1667, 0.3333, 0.2141], ["Ga", 0.3333, 0.6667, 0.2141], ["Ga", 0.3333, 0.1667, 0.2141], ["Ga", 0.5, 0.5, 0.2141], ["Ga", 0.6667, 0.8333, 0.2141], ["Ga", 0.5, 0.0, 0.2141], ["Ga", 0.6667, 0.3333, 0.2141], ["Ga", 0.8333, 0.6667, 0.2141], ["Ga", 0.8333, 0.1667, 0.2141], ["N", 0.1667, 0.6667, 0.2272], ["N", 0.3333, 1.0, 0.2272], ["N", 0.1667, 0.1667, 0.2272], ["N", 0.3333, 0.5, 0.2272], ["N", 0.5, 0.8333, 0.2272], ["N", 0.5, 0.3333, 0.2272], ["N", 0.6667, 0.6667, 0.2272], ["N", 0.8333, 1.0, 0.2272], ["N", 0.6667, 0.1667, 0.2272], ["N", 0.8333, 0.5, 0.2272], ["N", 0.0, 0.8333, 0.2272], ["N", 1.0, 0.3333, 0.2272], ["H", 0.3333, 1.0, 0.2483], ["H", 0.1667, 0.1667, 0.2483], ["H", 0.3333, 0.5, 0.2483], ["H", 0.5, 0.8333, 0.2483], ["H", 0.6667, 0.6667, 0.2483], ["H", 0.6667, 0.1667, 0.2483], ["H", 0.8333, 0.5, 0.2483], ["H", 0.0, 0.8333, 0.2483], ["H", 1.0, 0.3333, 0.2483], ["N", 0.4782, 0.7404, 0.9126], ["P", 0.1545, 0.2773, 0.8667], ["N", 0.4593, 0.5088, 0.7204], ["O", 0.4347, 0.9366, 0.8777], ["O", 0.9832, 0.0478, 0.9628], ["O", 0.3561, 0.0056, 0.6564], ["O", 0.6722, 0.8458, 0.8588], ["Mg", 0.5185, 0.8111, 0.6347], ["O", 0.8516, 0.8001, 0.7664], ["O", 0.3997, 0.8534, 0.7768], ["P", 0.3631, 0.0199, 0.8746], ["P", 0.913, 0.5993, 0.863], ["Mg", 0.5939, 0.907, 0.8864], ["O", 0.4607, 0.0638, 0.8063], ["O", 0.5947, 0.8262, 0.6733], ["N", 0.2307, 0.7356, 0.6498], ["Mg", 0.5959, 0.6646, 0.6937], ["P", 0.0859, 0.6965, 0.6323], ["O", 0.5764, 0.7008, 0.8158], ["N", 0.108, 0.2763, 0.8352], ["P", 0.5078, 0.8061, 0.9414], ["Mg", 0.0199, 0.9133, 0.6597], ["Mg", 0.5213, 0.7623, 0.7839], ["P", 0.9307, 0.4464, 0.6944], ["O", 0.8377, 0.9842, 0.6575], ["O", 0.7407, 0.7631, 0.722], ["O", 0.9543, 0.441, 0.8182], ["P", 0.3325, 0.52, 0.7345], ["N", 0.7818, 0.4624, 0.8709], ["Mg", 0.0489, 0.9557, 0.8592], ["O", 0.0176, 0.8288, 0.6943], ["O", 0.786, 0.4151, 0.6792], ["O", 0.5586, 0.585, 0.8621], ["N", 0.1776, 0.8443, 0.614], ["N", 0.8707, 0.1606, 0.6173], ["O", 0.2843, 0.5965, 0.7148], ["P", 0.3461, 0.5072, 0.6265], ["Mg", 0.3737, 0.1438, 0.8264], ["P", 0.726, 0.0718, 0.7727], ["N", 0.0244, 0.1447, 0.8817], ["Mg", 0.8635, 0.9688, 0.74], ["P", 0.3171, 0.892, 0.6344], ["Mg", 0.6587, 0.5236, 0.8876], ["O", 0.7881, 0.0366, 0.9058], ["O", 0.1686, 0.6477, 0.9209], ["O", 0.2738, 0.2347, 0.8659], ["P", 0.3886, 0.2309, 0.8885], ["Mg", 0.7176, 0.3025, 0.7446], ["N", 0.6418, 0.7953, 0.9592], ["Mg", 0.1438, 0.1751, 0.6283], ["Mg", 0.6918, 0.2584, 0.8806], ["O", 0.2062, 0.3791, 0.6156], ["Mg", 0.45, 0.5577, 0.8971], ["N", 0.906, 0.7401, 0.8552], ["N", 0.6661, 0.3244, 0.9606], ["N", 0.6072, 0.374, 0.7184], ["O", 0.2098, 0.3724, 0.7415], ["O", 0.0326, 0.0169, 0.8208], ["Mg", 0.2376, 0.6966, 0.7562], ["P", 0.8931, 0.1671, 0.8894], ["Mg", 0.3369, 0.1701, 0.6587], ["O", 0.5057, 0.0524, 0.9613], ["N", 0.1965, 0.8198, 0.9609], ["O", 0.2434, 0.9707, 0.853], ["O", 0.9952, 0.4002, 0.6709], ["N", 0.0989, 0.0273, 0.7441], ["P", 0.6492, 0.7161, 0.8432], ["O", 0.8029, 0.6864, 0.9639], ["Mg", 0.092, 0.5019, 0.8945], ["N", 0.663, 0.6418, 0.9177], ["O", 0.4411, 0.336, 0.7591], ["O", 0.376, 0.6115, 0.7608], ["P", 0.0203, 0.7226, 0.7135], ["N", 0.0445, 0.6058, 0.698], ["Mg", 0.3052, 0.0128, 0.9435], ["O", 0.6376, 0.1709, 0.9182], ["O", 0.4727, 0.4956, 0.6168], ["P", 0.6378, 0.4053, 0.6858], ["P", 0.1161, 0.1752, 0.812], ["Mg", 0.2391, 0.2183, 0.7621], ["O", 0.6439, 0.5367, 0.6759], ["O", 0.3215, 0.184, 0.6174], ["O", 0.0776, 0.521, 0.772], ["O", 0.5367, 0.2759, 0.6689], ["O", 0.6873, 0.9185, 0.7674], ["O", 0.8049, 0.1725, 0.8642], ["P", 0.1691, 0.6696, 0.9516], ["P", 0.7901, 0.6927, 0.7432], ["O", 0.0273, 0.5488, 0.6168], ["P", 0.9545, 0.5115, 0.7908], ["O", 0.3688, 0.6465, 0.6126], ["O", 0.3385, 0.1835, 0.9621], ["O", 0.8887, 0.3565, 0.72], ["O", 0.8192, 0.4159, 0.7755], ["Mg", 0.8789, 0.3366, 0.636], ["N", 0.334, 0.0403, 0.7612], ["N", 0.8804, 0.634, 0.7309], ["O", 0.2669, 0.2079, 0.8058], ["O", 0.9434, 0.3077, 0.9037], ["O", 0.781, 0.0089, 0.7057], ["N", 0.6022, 0.1004, 0.7617], ["O", 0.3402, 0.5284, 0.657], ["O", 0.9855, 0.6607, 0.7959], ["O", 0.7658, 0.1131, 0.8025], ["O", 0.5375, 0.5254, 0.964], ["Mg", 0.8976, 0.2505, 0.827], ["O", 0.6538, 0.5625, 0.756], ["O", 0.1488, 0.1117, 0.6639], ["O", 0.2913, 0.6418, 0.9637], ["O", 0.9649, 0.703, 0.6446], ["O", 0.7011, 0.301, 0.6185], ["O", 0.0565, 0.6239, 0.869], ["O", 0.2167, 0.421, 0.8809], ["O", 0.6765, 0.0813, 0.6661], ["Mg", 0.4998, 0.3457, 0.9459], ["P", 0.1905, 0.9588, 0.7457], ["P", 0.4491, 0.0142, 0.7767], ["N", 0.7975, 0.7211, 0.8355], ["Mg", 0.0248, 0.333, 0.7563], ["Mg", 0.8201, 0.0058, 0.9442], ["P", 0.7182, 0.9811, 0.6782], ["O", 0.0314, 0.5442, 0.9636], ["N", 0.4613, 0.3681, 0.9051], ["Mg", 0.5695, 0.1433, 0.643], ["P", 0.6481, 0.1822, 0.9495], ["O", 0.8538, 0.1538, 0.7535], ["N", 0.1573, 0.8079, 0.7346], ["P", 0.6685, 0.6607, 0.9488], ["P", 0.5328, 0.4377, 0.7378], ["O", 0.7643, 0.1447, 0.9607], ["N", 0.9715, 0.9821, 0.6163], ["O", 0.699, 0.8825, 0.6145], ["N", 0.4632, 0.9464, 0.6181], ["Mg", 0.9206, 0.792, 0.8023], ["N", 0.4771, 0.1896, 0.8657], ["Mg", 0.2055, 0.5846, 0.6781], ["O", 0.0666, 0.2094, 0.7854], ["N", 0.3106, 0.0715, 0.9024], ["P", 0.849, 0.0111, 0.6247]]}, "structure_after_r2scan": {"lattice_angstrom": [[9.567, 5.524, 0.0], [-9.567, 5.524, 0.0], [0.0, 0.0, 48.533]], "sites_fractional": [["Ga", 0.0079, 0.5092, 0.5777], ["Ga", 0.174, 0.8409, 0.5759], ["Ga", 0.9991, 0.9968, 0.5779], ["Ga", 0.1697, 0.337, 0.5757], ["Ga", 0.3394, 0.6655, 0.5749], ["Ga", 0.3364, 0.1694, 0.5813], ["Ga", 0.5008, 0.4951, 0.578], ["Ga", 0.6736, 0.8401, 0.5758], ["Ga", 0.4961, 0.9921, 0.58], ["Ga", 0.6696, 0.3234, 0.5823], ["Ga", 0.8364, 0.6666, 0.5739], ["Ga", 0.8358, 0.1654, 0.5792], ["N", 0.1739, 0.6704, 0.5641], ["N", 0.3394, 0.0069, 0.5647], ["N", 0.1674, 0.1674, 0.5655], ["N", 0.3379, 0.4983, 0.563], ["N", 0.504, 0.8323, 0.564], ["N", 0.5078, 0.333, 0.5666], ["N", 0.6679, 0.6666, 0.5662], ["N", 0.8377, 0.0022, 0.5629], ["N", 0.6656, 0.1584, 0.5658], ["N", 0.834, 0.4973, 0.5662], ["N", 0.002, 0.8323, 0.5639], ["N", 0.0021, 0.339, 0.5657], ["Ga", 0.1673, 0.667, 0.524], ["Ga", 0.3356, 0.0025, 0.5249], ["Ga", 0.1674, 0.1664, 0.525], ["Ga", 0.3339, 0.4995, 0.5235], ["Ga", 0.5008, 0.8348, 0.5241], ["Ga", 0.5011, 0.332, 0.5258], ["Ga", 0.6655, 0.6665, 0.5243], ["Ga", 0.8344, 0.0014, 0.5238], ["Ga", 0.666, 0.165, 0.5257], ["Ga", 0.8322, 0.4974, 0.5248], ["Ga", 0.0009, 0.8345, 0.5237], ["Ga", 0.9994, 0.3333, 0.5248], ["N", 0.0, 0.5, 0.5114], ["N", 0.1667, 0.8333, 0.5114], ["N", 0.0, 0.0, 0.5114], ["N", 0.1667, 0.3333, 0.5114], ["N", 0.3333, 0.6667, 0.5114], ["N", 0.3333, 0.1667, 0.5114], ["N", 0.5, 0.5, 0.5114], ["N", 0.6667, 0.8333, 0.5114], ["N", 0.5, 0.0, 0.5114], ["N", 0.6667, 0.3333, 0.5114], ["N", 0.8333, 0.6667, 0.5114], ["N", 0.8333, 0.1667, 0.5114], ["Ga", 0.0, 0.5, 0.4711], ["Ga", 0.1667, 0.8333, 0.4711], ["Ga", 0.0, 0.0, 0.4711], ["Ga", 0.1667, 0.3333, 0.4711], ["Ga", 0.3333, 0.6667, 0.4711], ["Ga", 0.3333, 0.1667, 0.4711], ["Ga", 0.5, 0.5, 0.4711], ["Ga", 0.6667, 0.8333, 0.4711], ["Ga", 0.5, 0.0, 0.4711], ["Ga", 0.6667, 0.3333, 0.4711], ["Ga", 0.8333, 0.6667, 0.4711], ["Ga", 0.8333, 0.1667, 0.4711], ["N", 0.1667, 0.6667, 0.4579], ["N", 0.3333, 1.0, 0.4579], ["N", 0.1667, 0.1667, 0.4579], ["N", 0.3333, 0.5, 0.4579], ["N", 0.5, 0.8333, 0.4579], ["N", 0.5, 0.3333, 0.4579], ["N", 0.6667, 0.6667, 0.4579], ["N", 0.8333, 1.0, 0.4579], ["N", 0.6667, 0.1667, 0.4579], ["N", 0.8333, 0.5, 0.4579], ["N", 0.0, 0.8333, 0.4579], ["N", 1.0, 0.3333, 0.4579], ["Ga", 0.1667, 0.6667, 0.4176], ["Ga", 0.3333, 1.0, 0.4176], ["Ga", 0.1667, 0.1667, 0.4176], ["Ga", 0.3333, 0.5, 0.4176], ["Ga", 0.5, 0.8333, 0.4176], ["Ga", 0.5, 0.3333, 0.4176], ["Ga", 0.6667, 0.6667, 0.4176], ["Ga", 0.8333, 1.0, 0.4176], ["Ga", 0.6667, 0.1667, 0.4176], ["Ga", 0.8333, 0.5, 0.4176], ["Ga", 0.0, 0.8333, 0.4176], ["Ga", 1.0, 0.3333, 0.4176], ["N", 0.0, 0.5, 0.4044], ["N", 0.1667, 0.8333, 0.4044], ["N", 0.0, 0.0, 0.4044], ["N", 0.1667, 0.3333, 0.4044], ["N", 0.3333, 0.6667, 0.4044], ["N", 0.3333, 0.1667, 0.4044], ["N", 0.5, 0.5, 0.4044], ["N", 0.6667, 0.8333, 0.4044], ["N", 0.5, 0.0, 0.4044], ["N", 0.6667, 0.3333, 0.4044], ["N", 0.8333, 0.6667, 0.4044], ["N", 0.8333, 0.1667, 0.4044], ["Ga", 0.0, 0.5, 0.3641], ["Ga", 0.1667, 0.8333, 0.3641], ["Ga", 0.0, 0.0, 0.3641], ["Ga", 0.1667, 0.3333, 0.3641], ["Ga", 0.3333, 0.6667, 0.3641], ["Ga", 0.3333, 0.1667, 0.3641], ["Ga", 0.5, 0.5, 0.3641], ["Ga", 0.6667, 0.8333, 0.3641], ["Ga", 0.5, 0.0, 0.3641], ["Ga", 0.6667, 0.3333, 0.3641], ["Ga", 0.8333, 0.6667, 0.3641], ["Ga", 0.8333, 0.1667, 0.3641], ["N", 0.1667, 0.6667, 0.3509], ["N", 0.3333, 1.0, 0.3509], ["N", 0.1667, 0.1667, 0.3509], ["N", 0.3333, 0.5, 0.3509], ["N", 0.5, 0.8333, 0.3509], ["N", 0.5, 0.3333, 0.3509], ["N", 0.6667, 0.6667, 0.3509], ["N", 0.8333, 1.0, 0.3509], ["N", 0.6667, 0.1667, 0.3509], ["N", 0.8333, 0.5, 0.3509], ["N", 0.0, 0.8333, 0.3509], ["N", 1.0, 0.3333, 0.3509], ["H", 0.3333, 1.0, 0.3299], ["H", 0.1667, 0.1667, 0.3299], ["H", 0.3333, 0.5, 0.3299], ["H", 0.5, 0.8333, 0.3299], ["H", 0.6667, 0.6667, 0.3299], ["H", 0.6667, 0.1667, 0.3299], ["H", 0.8333, 0.5, 0.3299], ["H", 0.0, 0.8333, 0.3299], ["H", 1.0, 0.3333, 0.3299], ["Ga", 0.9986, 0.5044, 0.0006], ["Ga", 0.1665, 0.8299, 0.9983], ["Ga", 0.9969, 0.0019, 0.9975], ["Ga", 0.1631, 0.3292, 0.005], ["Ga", 0.3254, 0.6645, 0.0012], ["Ga", 0.3335, 0.1684, 0.9987], ["Ga", 0.5039, 0.5014, 0.0019], ["Ga", 0.6605, 0.8272, 0.9988], ["Ga", 0.4969, 0.004, 0.0], ["Ga", 0.6673, 0.3337, 0.999], ["Ga", 0.8324, 0.6697, 0.0011], ["Ga", 0.8241, 0.1607, 0.9996], ["N", 0.1634, 0.6654, 0.0154], ["N", 0.3301, 0.0001, 0.013], ["N", 0.166, 0.1655, 0.0135], ["N", 0.3324, 0.4984, 0.0129], ["N", 0.4958, 0.8333, 0.0118], ["N", 0.5005, 0.3338, 0.0135], ["N", 0.6651, 0.6687, 0.0149], ["N", 0.8247, 0.9958, 0.0128], ["N", 0.6645, 0.1666, 0.0143], ["N", 0.8316, 0.5015, 0.0132], ["N", 0.0018, 0.8369, 0.0121], ["N", 0.9946, 0.3307, 0.0116], ["Ga", 0.1662, 0.6675, 0.0542], ["Ga", 0.3326, 0.9997, 0.0529], ["Ga", 0.1668, 0.1646, 0.0536], ["Ga", 0.3344, 0.5008, 0.0539], ["Ga", 0.5005, 0.8344, 0.0528], ["Ga", 0.5002, 0.3325, 0.0532], ["Ga", 0.6671, 0.6678, 0.0541], ["Ga", 0.8321, 0.999, 0.0528], ["Ga", 0.6661, 0.1667, 0.0536], ["Ga", 0.8324, 0.5, 0.0532], ["Ga", 0.0012, 0.8344, 0.0525], ["Ga", 0.9977, 0.3329, 0.0535], ["N", 0.0, 0.5, 0.0667], ["N", 0.1667, 0.8333, 0.0667], ["N", 0.0, 0.0, 0.0667], ["N", 0.1667, 0.3333, 0.0667], ["N", 0.3333, 0.6667, 0.0667], ["N", 0.3333, 0.1667, 0.0667], ["N", 0.5, 0.5, 0.0667], ["N", 0.6667, 0.8333, 0.0667], ["N", 0.5, 0.0, 0.0667], ["N", 0.6667, 0.3333, 0.0667], ["N", 0.8333, 0.6667, 0.0667], ["N", 0.8333, 0.1667, 0.0667], ["Ga", 0.0, 0.5, 0.107], ["Ga", 0.1667, 0.8333, 0.107], ["Ga", 0.0, 0.0, 0.107], ["Ga", 0.1667, 0.3333, 0.107], ["Ga", 0.3333, 0.6667, 0.107], ["Ga", 0.3333, 0.1667, 0.107], ["Ga", 0.5, 0.5, 0.107], ["Ga", 0.6667, 0.8333, 0.107], ["Ga", 0.5, 0.0, 0.107], ["Ga", 0.6667, 0.3333, 0.107], ["Ga", 0.8333, 0.6667, 0.107], ["Ga", 0.8333, 0.1667, 0.107], ["N", 0.1667, 0.6667, 0.1202], ["N", 0.3333, 1.0, 0.1202], ["N", 0.1667, 0.1667, 0.1202], ["N", 0.3333, 0.5, 0.1202], ["N", 0.5, 0.8333, 0.1202], ["N", 0.5, 0.3333, 0.1202], ["N", 0.6667, 0.6667, 0.1202], ["N", 0.8333, 1.0, 0.1202], ["N", 0.6667, 0.1667, 0.1202], ["N", 0.8333, 0.5, 0.1202], ["N", 0.0, 0.8333, 0.1202], ["N", 1.0, 0.3333, 0.1202], ["Ga", 0.1667, 0.6667, 0.1605], ["Ga", 0.3333, 1.0, 0.1605], ["Ga", 0.1667, 0.1667, 0.1605], ["Ga", 0.3333, 0.5, 0.1605], ["Ga", 0.5, 0.8333, 0.1605], ["Ga", 0.5, 0.3333, 0.1605], ["Ga", 0.6667, 0.6667, 0.1605], ["Ga", 0.8333, 1.0, 0.1605], ["Ga", 0.6667, 0.1667, 0.1605], ["Ga", 0.8333, 0.5, 0.1605], ["Ga", 0.0, 0.8333, 0.1605], ["Ga", 1.0, 0.3333, 0.1605], ["N", 0.0, 0.5, 0.1737], ["N", 0.1667, 0.8333, 0.1737], ["N", 0.0, 0.0, 0.1737], ["N", 0.1667, 0.3333, 0.1737], ["N", 0.3333, 0.6667, 0.1737], ["N", 0.3333, 0.1667, 0.1737], ["N", 0.5, 0.5, 0.1737], ["N", 0.6667, 0.8333, 0.1737], ["N", 0.5, 0.0, 0.1737], ["N", 0.6667, 0.3333, 0.1737], ["N", 0.8333, 0.6667, 0.1737], ["N", 0.8333, 0.1667, 0.1737], ["Ga", 0.0, 0.5, 0.2141], ["Ga", 0.1667, 0.8333, 0.2141], ["Ga", 0.0, 0.0, 0.2141], ["Ga", 0.1667, 0.3333, 0.2141], ["Ga", 0.3333, 0.6667, 0.2141], ["Ga", 0.3333, 0.1667, 0.2141], ["Ga", 0.5, 0.5, 0.2141], ["Ga", 0.6667, 0.8333, 0.2141], ["Ga", 0.5, 0.0, 0.2141], ["Ga", 0.6667, 0.3333, 0.2141], ["Ga", 0.8333, 0.6667, 0.2141], ["Ga", 0.8333, 0.1667, 0.2141], ["N", 0.1667, 0.6667, 0.2272], ["N", 0.3333, 1.0, 0.2272], ["N", 0.1667, 0.1667, 0.2272], ["N", 0.3333, 0.5, 0.2272], ["N", 0.5, 0.8333, 0.2272], ["N", 0.5, 0.3333, 0.2272], ["N", 0.6667, 0.6667, 0.2272], ["N", 0.8333, 1.0, 0.2272], ["N", 0.6667, 0.1667, 0.2272], ["N", 0.8333, 0.5, 0.2272], ["N", 0.0, 0.8333, 0.2272], ["N", 1.0, 0.3333, 0.2272], ["H", 0.3333, 1.0, 0.2483], ["H", 0.1667, 0.1667, 0.2483], ["H", 0.3333, 0.5, 0.2483], ["H", 0.5, 0.8333, 0.2483], ["H", 0.6667, 0.6667, 0.2483], ["H", 0.6667, 0.1667, 0.2483], ["H", 0.8333, 0.5, 0.2483], ["H", 0.0, 0.8333, 0.2483], ["H", 1.0, 0.3333, 0.2483], ["N", 0.4732, 0.7141, 0.9117], ["P", 0.1587, 0.2563, 0.8667], ["N", 0.4614, 0.4939, 0.7193], ["O", 0.4436, 0.9205, 0.8782], ["O", 0.9864, 0.0484, 0.9632], ["O", 0.3531, 0.998, 0.6565], ["O", 0.6863, 0.8314, 0.8578], ["Mg", 0.5188, 0.8081, 0.636], ["O", 0.8567, 0.7855, 0.767], ["O", 0.4063, 0.8383, 0.7724], ["P", 0.3693, 0.0012, 0.875], ["P", 0.9168, 0.5795, 0.8633], ["Mg", 0.5982, 0.8822, 0.8851], ["O", 0.4551, 0.0356, 0.8039], ["O", 0.5973, 0.8144, 0.6735], ["N", 0.2265, 0.7285, 0.65], ["Mg", 0.6017, 0.6553, 0.6945], ["P", 0.0825, 0.6916, 0.6324], ["O", 0.583, 0.6864, 0.8149], ["N", 0.1138, 0.2541, 0.835], ["P", 0.5097, 0.7947, 0.939], ["Mg", 0.0138, 0.9071, 0.6609], ["Mg", 0.5283, 0.7491, 0.783], ["P", 0.9275, 0.431, 0.6927], ["O", 0.8376, 0.9797, 0.6574], ["O", 0.7462, 0.7555, 0.7225], ["O", 0.9682, 0.4225, 0.8153], ["P", 0.335, 0.5017, 0.7348], ["N", 0.784, 0.4423, 0.8706], ["Mg", 0.0525, 0.9329, 0.8598], ["O", 0.0158, 0.8135, 0.6932], ["O", 0.7859, 0.403, 0.6755], ["O", 0.561, 0.5708, 0.8614], ["N", 0.1753, 0.8393, 0.6141], ["N", 0.8649, 0.1565, 0.6174], ["O", 0.2804, 0.5761, 0.7157], ["P", 0.3455, 0.5032, 0.6266], ["Mg", 0.3779, 0.1168, 0.8262], ["P", 0.7329, 0.0634, 0.7723], ["N", 0.0285, 0.125, 0.8819], ["Mg", 0.871, 0.9597, 0.7408], ["P", 0.3132, 0.885, 0.6346], ["Mg", 0.6635, 0.5108, 0.8866], ["O", 0.7891, 0.0196, 0.9053], ["O", 0.1649, 0.6349, 0.921], ["O", 0.2772, 0.2135, 0.8659], ["P", 0.3943, 0.2129, 0.8878], ["Mg", 0.7243, 0.2932, 0.7442], ["N", 0.6426, 0.7863, 0.9582], ["Mg", 0.1423, 0.1716, 0.6297], ["Mg", 0.6929, 0.2392, 0.8804], ["O", 0.2056, 0.3753, 0.6154], ["Mg", 0.445, 0.5327, 0.8953], ["N", 0.9112, 0.719, 0.8546], ["N", 0.6683, 0.3171, 0.9607], ["N", 0.6162, 0.3677, 0.7169], ["O", 0.217, 0.3532, 0.7422], ["O", 0.0396, 0.9932, 0.8212], ["Mg", 0.2413, 0.6791, 0.7536], ["P", 0.899, 0.1507, 0.8895], ["Mg", 0.3336, 0.1619, 0.6607], ["O", 0.509, 0.0453, 0.9616], ["N", 0.1957, 0.8119, 0.9607], ["O", 0.2485, 0.9473, 0.8537], ["O", 0.9964, 0.3873, 0.6696], ["N", 0.1039, 0.0127, 0.742], ["P", 0.6555, 0.6988, 0.8422], ["O", 0.807, 0.6822, 0.9641], ["Mg", 0.0964, 0.4836, 0.8951], ["N", 0.6686, 0.6264, 0.9175], ["O", 0.4488, 0.3203, 0.7576], ["O", 0.3821, 0.5938, 0.7607], ["P", 0.0195, 0.7083, 0.7126], ["N", 0.0403, 0.5907, 0.6964], ["Mg", 0.3124, 0.0046, 0.9435], ["O", 0.6428, 0.1631, 0.9186], ["O", 0.4715, 0.4919, 0.6165], ["P", 0.6411, 0.3984, 0.6844], ["P", 0.1225, 0.1506, 0.8124], ["Mg", 0.2492, 0.1975, 0.7623], ["O", 0.6487, 0.5309, 0.6745], ["O", 0.3176, 0.1781, 0.6178], ["O", 0.081, 0.5046, 0.7691], ["O", 0.5347, 0.2692, 0.6677], ["O", 0.6956, 0.9102, 0.7673], ["O", 0.8151, 0.1624, 0.8643], ["P", 0.166, 0.6598, 0.9515], ["P", 0.7943, 0.6821, 0.7434], ["O", 0.0247, 0.5445, 0.6166], ["P", 0.963, 0.498, 0.7892], ["O", 0.3689, 0.6433, 0.6128], ["O", 0.3429, 0.1772, 0.9617], ["O", 0.8759, 0.3368, 0.7171], ["O", 0.8233, 0.4091, 0.7749], ["Mg", 0.8719, 0.3327, 0.6369], ["N", 0.3422, 0.0278, 0.7575], ["N", 0.8817, 0.6217, 0.7303], ["O", 0.2728, 0.1834, 0.8057], ["O", 0.9519, 0.2884, 0.905], ["O", 0.7818, 0.0003, 0.7059], ["N", 0.6093, 0.0904, 0.7604], ["O", 0.3385, 0.5212, 0.657], ["O", 0.0009, 0.6485, 0.7951], ["O", 0.7699, 0.1047, 0.8022], ["O", 0.5413, 0.5173, 0.9638], ["Mg", 0.906, 0.2353, 0.8272], ["O", 0.6559, 0.5505, 0.7552], ["O", 0.1453, 0.1041, 0.6647], ["O", 0.2848, 0.6302, 0.9641], ["O", 0.9586, 0.6974, 0.6431], ["O", 0.6956, 0.2924, 0.618], ["O", 0.0595, 0.6003, 0.8685], ["O", 0.2205, 0.4013, 0.8805], ["O", 0.6684, 0.0651, 0.666], ["Mg", 0.5049, 0.3395, 0.9447], ["P", 0.1953, 0.9439, 0.7435], ["P", 0.4531, 0.9979, 0.7738], ["N", 0.7985, 0.6943, 0.8344], ["Mg", 0.0416, 0.3123, 0.761], ["Mg", 0.8234, 0.0013, 0.944], ["P", 0.7162, 0.971, 0.6787], ["O", 0.0263, 0.538, 0.9636], ["N", 0.4669, 0.3521, 0.9038], ["Mg", 0.5659, 0.1355, 0.6438], ["P", 0.6512, 0.175, 0.9497], ["O", 0.8627, 0.1468, 0.7535], ["N", 0.1606, 0.7925, 0.7324], ["P", 0.6724, 0.6515, 0.9483], ["P", 0.5382, 0.4257, 0.7368], ["O", 0.7668, 0.1378, 0.9612], ["N", 0.9705, 0.982, 0.6161], ["O", 0.6969, 0.8788, 0.6146], ["N", 0.4594, 0.9394, 0.6182], ["Mg", 0.9289, 0.7728, 0.8027], ["N", 0.4813, 0.1696, 0.865], ["Mg", 0.2041, 0.5728, 0.679], ["O", 0.0714, 0.181, 0.7855], ["N", 0.318, 0.0555, 0.9025], ["P", 0.8467, 0.0084, 0.6248]]}, "definitions": "The barrier for holes is the channel's valence edge less the insulator's, and that for electrons is the insulator's conduction edge less the channel's. By our own rule, the glass's valence edge passes over one filled level for every 20 anions, which in oxides usually puts it 0.2 to 0.7 eV under the highest, and with nitrogen can put it further. Its conduction edge passes over up to as many empty levels that are spread over fewer than ten atoms.", "run_times": ["r²SCAN and HSE06 on the channel's crystal (4 atoms): 11 s on 16 vCPUs (Intel Xeon).", "melt, quench and vibrations of the glass with PET-MAD, 6 runs (121 atoms): 2,279 to 2,844 s each on 4 vCPUs (AMD EPYC).", "r²SCAN relaxation of the glass in the DFT code, 5 runs (121 atoms): 239 to 877 s each on 16 vCPUs (Intel Xeon).", "levels of the glass in the DFT code, once with HSE06 and twice with dielectric-dependent PBE0, 5 runs (121 atoms): 383 to 745 s each on 16 vCPUs (Intel Xeon).", "r²SCAN relaxation of the glass in the DFT code, with no result: 961 s on 16 vCPUs (Intel Xeon).", "melt and quench of the insulator on the channel with PET-MAD, 10 runs (307 atoms): 834 to 2,052 s each on 16 vCPUs (AMD EPYC, Intel Xeon).", "r²SCAN relaxation of the stack in the DFT code, 10 runs (397 atoms): 475 to 2,145 s each on 16 vCPUs (Intel Xeon)."]}